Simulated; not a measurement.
{"formula": "Cs2YAcS4", "space_group": "P2/m", "property": "refractive index and optical absorption", "method": {"name": "r²SCAN+rVV10 by independent particles, moved to HSE06's gap, without excitons, local fields, phonons or spin–orbit coupling", "program": "dft", "known_error": "In our tests on 54 crystals with direct gaps over 1.2 eV, it missed the refractive index measured below the gap by 3% on average, while Abbe numbers were about a quarter too high, and absorption near the edge was often only half the measured."}, "notes": ["The onsets share the error of HSE06's gap. In our tests on 150 semiconductors to which it gave 1 to 4 eV, HSE06 missed the measured gap by 0.3 eV on average, and was up to about 1 eV too narrow in ionic ones.", "The remaining notes are on the crystal's structure and ground state.", "The gap in r²SCAN+rVV10 is typically 20 to 30% too narrow, by our tests."], "caution": "Some of these results are doubtful; see the notes after them.", "values": {"refractive_index_at_long_wavelengths": 2.12, "electronic_permittivity": 4.49, "refractive_index_at_589_nm": 2.21, "refractive_index_at_589_nm_by_polarisation": {"perpendicular to the ab plane": 2.16, "along b": 2.23, "along a": 2.24}, "birefringence_at_long_wavelengths": 0.063, "birefringence_at_589_nm": 0.08, "abbe_number": 16, "onset_of_direct_absorption_at_1_per_μm_eV": 3.38, "onset_above_band_gap_eV": 0.14, "onset_of_direct_absorption_at_10_per_μm_eV": 3.84, "direct_absorption_at_589_nm_per_μm": 0, "efficiency_of_an_ideal_solar_cell_0.5_μm_thick_by_direct_absorption_percent": 1.8}, "structure": {"cell": {"a": 7.393, "b": 4.256, "c": 8.409, "beta": 106.87}, "sites": [["Cs", "1a", 0, 0, 0], ["Cs", "1e", 0.5, 0.5, 0], ["Y", "1f", 0, 0.5, 0.5], ["Ac", "1g", 0.5, 0, 0.5], ["S", "2m", 0.2118, 0, 0.685], ["S", "2n", 0.2502, 0.5, 0.3085]], "relaxed_in": "r²SCAN+rVV10", "starting_structure": "a calculated one from the Alexandria database"}, "ground_state": {"method": "r²SCAN+rVV10", "program": "dft", "energy_above_hull_meV_per_atom": 27, "magnetic_order": "none"}, "notes_on_the_results": {"notes": ["Every transition is moved up by 0.61 eV, which makes the least direct gap 3.24 eV, as in HSE06. That is also its band gap.", "The transition across r²SCAN+rVV10's least direct gap, at Γ, is forbidden or nearly so: its Kane energy 2|p|²/m is under 0.01 eV. The first transition at that point whose mean Kane energy is 1 eV or more lies 0.49 eV higher.", "Some polarisation reaches 1 per μm at 3.34 eV, and at 3.45 eV all of them do, a spread of 0.10 eV. The first polarisation lies at 29° from a and the last at 3° from c, 81° apart.", "Up to 10 eV, the mean ε₂, smoothed by 0.1 eV, has peaks of 4.0 at 5.1 eV and 7.3 at 7.5 eV.", "Spin–orbit coupling, which is left out, narrows the least direct gap by 0.07 eV, and may move the onsets by as much."]}, "run_times": {"this_property": ["HSE06 single point with band energies (8 atoms, 48 k-points, bands at 5 k-points): 25 s on 16 vCPUs (Intel Xeon).", "r²SCAN+rVV10 single point with independent-particle optics, 2 runs (8 atoms, 72 k-points): 28 s (1 k-point for the optics, 36 empty bands) and 6.2 min (62 empty bands, k·p interpolation between the k-points) on 4 vCPUs (Intel Xeon).", "Together these used 33 vCPU-minutes."]}}